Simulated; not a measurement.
{"formula": "Ba8AsN4", "space_group": "C2/m", "property": "plasma frequency and Fermi velocity", "method": {"name": "r²SCAN+rVV10", "program": "The DFT code and BoltzTraP2 26.3.1", "known_error": "In our tests on 28 metals, its plasma frequencies missed the measured ones by 13% in the median and were mostly too high, most of all in the magnets Fe and FeSn, at 1.7 and 2.6 times the measured."}, "notes": ["BoltzTraP2 interpolated the bands from 368 irreducible k-points. The sums over the Fermi surface are at 300 K, without spin–orbit coupling. The plasma frequency is Drude's, unscreened. All electrons are taken to have one mean free path λ, which isn't calculated. Correlations that make electrons heavier are left out.", "These are the figures of the magnetic order that is given, and can change much with that order."], "caution": "The crystal's structure or ground state is in some doubt; see the notes after the results.", "values": {"plasma_frequency_eV": 0.9, "rms_fermi_velocity_1e5_m_per_s": 2.48, "resistivity_times_mean_free_path_1e-16_ohm_m2": 170, "lowest_plasma_frequency_eV": 0.49, "highest_plasma_frequency_eV": 1.13, "resistivity_times_mean_free_path_along_best_axis_1e-16_ohm_m2": 102, "resistivity_times_mean_free_path_along_worst_axis_1e-16_ohm_m2": 487, "spin_polarisation_of_current_percent": -6}, "structure": {"cell": {"a": 13.962, "b": 7.911, "c": 10.089, "beta": 129.91}, "sites": [["Ba", "4i", 0.0034, 0, 0.3232], ["Ba", "4i", 0.4889, 0, 0.3027], ["Ba", "8j", 0.2396, 0.2394, 0.304], ["As", "2a", 0, 0, 0], ["N", "4h", 0, 0.2676, 0.5], ["N", "4i", 0.2641, 0, 0.5212]], "relaxed_in": "r²SCAN+rVV10", "starting_structure": "a calculated one from the Alexandria database"}, "ground_state": {"method": "r²SCAN+rVV10", "program": "dft", "energy_above_hull_meV_per_atom": 60, "magnetic_order": "ferromagnetic", "kind_of_order_is_decided_in_this_method": false}, "notes_on_the_results": {"notes": ["The plasma frequency is 1.13 eV at 3° from a, 0.95 along b and 0.49 at 3° from the normal to the ab plane, with a root mean square of 0.90.", "The resistivity times λ is 102 × 10⁻¹⁶ Ω m² at 2° from a, 173 along b and 487 at 2° from the normal to the ab plane, with a harmonic mean of 170.", "The mean plasma frequency is 0.61 eV for the majority spin and 0.65 eV for the minority spin, which add in squares. In these sums the two spins have 0.12 and 0.05 states per eV and atom, with root-mean-square velocities of 2.00 and 3.42 × 10⁵ m/s. With one relaxation time, the current's spin polarisation is 6%, in favour of the minority spin.", "The remaining notes are on the crystal's structure and ground state.", "The magnetic order is undecided, since no order with opposed spins was tried. DFT often gives a metal weak moments that the real one lacks, so this one's may not be real."]}, "run_times": {"this_property": ["r²SCAN+rVV10 single point with band energies, 5 runs (13 atoms, 245 k-points, spin-polarised): from 30 s (bands at 55 k-points) to 71 s (bands at 320 k-points) on 16 vCPUs (AMD EPYC), summing to 4.5 min.", "BoltzTraP2, band interpolation and Boltzmann transport, 3 runs (13 atoms, 4 bands): from 2 s (55 irreducible k-points) to 2 s (368 irreducible k-points) on 4 vCPUs (AMD EPYC), summing to 6 s.", "Together these used 72 vCPU-minutes."]}}